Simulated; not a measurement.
{"formula": "Na2Mn3O7", "space_group": "P-1", "property": "band gap", "method": {"name": "HSE06, without phonons or spin–orbit coupling", "program": "dft", "known_error": "In our tests on 44 magnetic insulators of 3d metals, HSE06 missed the measured gap, mostly an edge of absorption, by 0.7 eV on average, and was usually too wide."}, "notes": ["The least direct gap is taken within one spin.", "HSE06's band edges were sought on its k-mesh, at points where the ground state's bands lie at or near their edges, and where its own levels pointed to a narrower gap. So a place that symmetry doesn't fix is usually taken from those bands, and is only rough.", "Excitations within a partly filled d shell can absorb light far below this gap.", "Coordinates of k are in the reciprocal axes of the conventional cell.", "The remaining notes are on the crystal's structure and ground state.", "r²SCAN+U can choose the wrong magnetic order, or give one to a crystal that really has none."], "caution": "The crystal's structure or ground state is in some doubt; see the notes after the results.", "values": {"band_gap_eV": 3.43, "gap_type": "indirect, but nearly direct", "valence_top_at": "zone-boundary point k = (0.5, 0, −0.5)", "conduction_bottom_at": "near k = (0.25, −0.13, 0.29)", "least_direct_gap_eV": 3.46, "least_direct_gap_at": "near k = (0.22, −0.12, 0.35)", "sizes_of_the_largest_moments_within_atomic_spheres_μB": {"Mn": 2.61}}, "structure": {"cell": {"a": 6.7, "b": 6.739, "c": 7.552, "alpha": 103.6, "beta": 109.24, "gamma": 111.29}, "sites": [["Na", "2i", 0.1637, 0.1721, 0.4362], ["Na", "2i", 0.2387, 0.3139, 0.0225], ["Mn", "2i", 0.1423, 0.6399, 0.4193], ["Mn", "2i", 0.2793, 0.7808, 0.8584], ["Mn", "2i", 0.4232, 0.9206, 0.279], ["O", "2i", 0.0469, 0.356, 0.2216], ["O", "2i", 0.1132, 0.8006, 0.2536], ["O", "2i", 0.1894, 0.5105, 0.6337], ["O", "2i", 0.2372, 0.9144, 0.6529], ["O", "2i", 0.3703, 0.6816, 0.0635], ["O", "2i", 0.3771, 0.0563, 0.0855], ["O", "2i", 0.4714, 0.7927, 0.4815]], "relaxed_in": "r²SCAN+U (U = 1.7 eV on Mn)", "starting_structure": "a calculated one from the Materials Project"}, "ground_state": {"method": "r²SCAN+U", "program": "dft", "energy_above_hull_meV_per_atom": 0, "band_gap_eV": 2.09, "magnetic_order": "ferromagnetic", "kind_of_order_is_decided_in_this_method": false}, "notes_on_the_results": {"notes": ["Both edges belong to the majority spin.", "The remaining notes are on the crystal's structure and ground state.", "The magnetic order is undecided, since the lowest states are too close to rank with confidence.", "The gap depends on the order: in r²SCAN+U and on the same k-points, another state, with opposed spins and no net moment, has a gap that is 0.09 eV wider."]}, "run_times": {"this_property": ["HSE06 single point with band energies (24 atoms, 3×3×3 k-mesh, bands at 13 k-points, spin-polarised): 1.8 min on 16 vCPUs (Intel Xeon)."]}}